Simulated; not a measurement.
{"formula": "Tl2HgVCl6", "space_group": "I4/m", "property": "band gap", "method": {"name": "HSE06, without phonons or spin–orbit coupling, but for the values that name the coupling", "program": "dft", "known_error": "In our tests on 44 magnetic insulators of 3d metals, HSE06 missed the measured gap, mostly an edge of absorption, by 0.7 eV on average, and was usually too wide."}, "notes": ["The least direct gap is taken within one spin.", "HSE06 can hold up moments and open a false gap in a compound that is really a metal, as many with one d electron or a mixed valence are.", "That is with the moments along c, and is only an estimate, since a magnet's band edges may be other states in the two methods.", "Coordinates of k are in the reciprocal axes of the conventional cell.", "The remaining notes are on the crystal's structure and ground state.", "r²SCAN+U+rVV10 can choose the wrong magnetic order, or give one to a crystal that really has none."], "caution": "The crystal's structure or ground state is in some doubt; see the notes after the results.", "structure": {"cell": {"a": 6.943, "c": 10.622}, "sites": [["Tl", "4d", 0, 0.5, 0.25], ["Hg", "2a", 0, 0, 0], ["V", "2b", 0, 0, 0.5], ["Cl", "4e", 0, 0, 0.2639], ["Cl", "8h", 0.1918, 0.3214, 0]], "relaxed_in": "r²SCAN+U+rVV10 (U = 1 eV on V)", "starting_structure": "a calculated one from the Alexandria database"}, "values": {"band_gap_eV": 1.81, "gap_type": "indirect", "valence_top_at": "zone-boundary point k = (0.5, 0.5, 0)", "conduction_bottom_at": "Γ", "least_direct_gap_eV": 1.9, "least_direct_gap_at": "Γ", "band_gap_with_spin_orbit_eV": 1.82, "sizes_of_the_largest_moments_within_atomic_spheres_μB": {"V": 2.48}}, "ground_state": {"method": "r²SCAN+U+rVV10", "program": "dft", "energy_above_hull_meV_per_atom": 59, "band_gap_eV": 1.02, "band_gap_with_spin_orbit_eV": 1.03, "magnetic_order": "ferromagnetic"}, "notes_on_the_results": {"notes": ["Both edges belong to the majority spin.", "The gap with spin–orbit coupling is HSE06's, plus the 0.01 eV that the coupling adds to the gap in r²SCAN+U+rVV10 on this structure.", "The remaining notes are on the crystal's structure and ground state.", "The crystal's relaxation moved far from the starting structure.", "The crystal's relaxation began in space group R3 with 10 atoms in the primitive cell, and didn't keep that symmetry, though it ended within 0.03 Å of some that it had lacked."]}, "run_times": {"this_property": ["HSE06 single point with band energies (10 atoms, 3×3×3 k-mesh, bands at 7 k-points, spin-polarised): 50 s on 16 vCPUs (Intel Xeon)."]}}